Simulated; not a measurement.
{"material": "MgCu₂ on AlN(10-10)", "family": "contacts to nitride semiconductors", "design": {"semiconductor": "AlN", "face": "(10-10)", "contact": "MgCu2"}, "name": "MgCu₂ on AlN(10-10)", "semiconductor": "AlN", "semiconductor_face": "(10-10)", "contact": "MgCu2", "contact_structure": "relaxed from COD 1524810", "contact_space_group": "Fd-3m", "spin": "none, so any magnetic order is left out", "terminating_element": null, "segregated_element": null, "method": "Periodic cells of alternating semiconductor and contact, each with two interfaces and its own orientation of the contact, which takes the strain. The learned potential PET-MAD chose each cell's endings and arrangement. Our DFT code then relaxed all but the semiconductor's middle in r²SCAN (PAW, 480 eV). A barrier joins r²SCAN's Fermi level to the bulk's HSE06 band edges through the electrostatic potential in that middle, with spin–orbit coupling in the valence edge. It and the interface energy are means of the cell's two interfaces. The interface energy is against the bulk semiconductor and the strained contact, whose strain energy is the learned potential's, at the chemical potentials given, which are in the middle of any range that is left free, and against the pure element for any added atoms. That with no reservoir has each cell at the potentials that favour it least, of those that the two crystals allow. A relaxation has settled once its forces are under 0.12 eV/Å and the next step promises under 0.03 eV, or once they are under 0.35 eV/Å and two steps have gained under 0.03 eV.", "check_against_measurements": {"summary": "This method failed its comparison with measurements on such contacts. Against published electron barriers of 13 contacts on GaN and AlN, it was 1.16 eV off (root mean square), though studies of n-type and p-type layers differ by more than that among themselves. Within one study, the difference between two contacts was 1.00 eV off, which is worse than the 0.42 eV of predicting none. AlGaN₂, BN, most compounds and interface energies are unchecked. That comparison came before the search was made to favour stoichiometric faces, and a rerun of most of its cases was still worse than predicting none. The calculated gaps of GaN and AlN are 3.15 and 5.61 eV, against a measured 3.43 (Liu et al., MRS Proceedings) and 6.02 (Physical Review B 82, 075208, 2010). So these values are this method's, and aren't known to be a real contact's.", "properties": {}}, "notes": ["with one cell, the barrier is that of the arrangement found, and another search could give a different one", "every interface is clean and at 0 K; the search lets the outer 3 to 4 Å of each crystal mix, which for a reactive metal can take up most or all of the contact, as that may be only 11 Å thick", "the search is short and can miss the lowest arrangement, and the barriers have no image lowering or band bending", "the k-mesh is shifted to leave out the zone's centre, so states at a band's very edge aren't sampled; a negative barrier means that the Fermi level lies in the band, and its size is rough", "VASP supplied the band edges' small steps from the k-mesh to the true extrema, and the spin–orbit shift", "in choosing the cells, any more or less N than a stoichiometric face has was priced at whichever end of the semiconductor's range of chemical potentials favours it least"], "electron_barrier_eV": 3.2, "hole_barrier_eV": 2.41, "hse06_band_gap_eV": 5.61, "interface_energy_J_per_m2": 1.79, "interface_energy_with_no_reservoir_J_per_m2": 1.86, "values_are": "means over the cells", "cells_without_a_result": 0, "barrier_standard_error_eV": 0.27, "barrier_standard_error_is": "from the 0.27 eV by which such a contact's cells usually scatter", "chemical_potentials_against_the_elements_eV": {"Al": -1.63, "N": -1.63, "Mg": -0.19, "Cu": -0.1}, "cells": [{"contact_face": "(100)", "contact_strains_percent": [1.1, -5.3], "area_angstrom2": 46.3, "formula": "Al54Cu28Mg16N54", "electron_barrier_eV": 3.2, "hole_barrier_eV": 2.41, "interface_energy_J_per_m2": 1.79, "k_mesh": [6, 4, 1], "largest_force_eV_per_angstrom": 0.099, "relaxation_settled": true, "thickest_mixed_layer_angstrom": 0.0, "contact_atoms": 44, "contact_atoms_over_3.6_angstrom_from_the_semiconductors": 32, "structure_from_the_learned_potential": {"lattice_angstrom": [[0.0, 4.974, 0.0], [-9.318, 0.0, 0.0], [3.108, 0.006, 38.195]], "species": ["Cu", "Cu", "Cu", "Cu", "Mg", "Mg", "Cu", "Cu", "Cu", "Cu", "Mg", "Mg", "Al", "Al", "N", "N", "Al", "N", "N", "N", "Al", "Al", "N", "Al", "Al", "Al", "N", "N", "Al", "N", "N", "Al", "N", "N", "Al", "Al", "Al", "N", "Al", "N", "Al", "N", "Al", "N", "Al", "N", "Al", "N", "Al", "N", "Al", "N", "Al", "N", "Al", "N", "Al", "N", "Al", "N", "Al", "N", "Al", "N", "Al", "N", "Al", "N", "Al", "N", "Al", "N", "Al", "N", "Al", "N", "Al", "N", "Al", "N", "Al", "N", "Al", "N", "Al", "N", "Al", "N", "Al", "N", "Al", "N", "Al", "N", "Al", "N", "Al", "Al", "N", "N", "Al", "N", "N", "Al", "N", "N", "Al", "Al", "Al", "N", "Al", "Al", "N", "N", "N", "Al", "N", "N", "Al", "Al", "Mg", "Mg", "Cu", "Cu", "Cu", "Cu", "Mg", "Mg", "Cu", "Cu", "Cu", "Cu", "Mg", "Mg", "Cu", "Cu", "Cu", "Cu", "Mg", "Mg", "Cu", "Cu", "Cu", "Cu", "Mg", "Mg", "Cu", "Cu", "Cu", "Cu", "Mg", "Mg"], "cartesian_positions_angstrom": [[-7.756, 1.557, -15.532], [-7.756, 4.025, -15.525], [-3.098, 1.531, -15.5], [-3.097, 4.012, -15.482], [-0.728, 2.787, -14.753], [-5.468, 2.786, -14.75], [-6.579, 0.321, -13.786], [-8.936, 0.32, -13.788], [-4.285, 0.292, -13.687], [-1.912, 0.294, -13.684], [-3.099, 2.701, -13.056], [-7.764, 2.788, -12.77], [-9.32, 4.948, -11.224], [-6.215, 4.948, -11.222], [-9.239, 3.082, -11.211], [-6.295, 3.083, -11.209], [-3.109, 4.963, -11.179], [-3.108, 3.112, -11.128], [-4.673, 0.611, -10.355], [-1.544, 0.61, -10.356], [-4.709, 2.512, -10.357], [-1.505, 2.511, -10.357], [-7.768, 0.612, -10.324], [-7.767, 2.501, -10.197], [-4.666, 4.981, -8.524], [-1.548, 4.981, -8.525], [-4.675, 3.084, -8.541], [-1.538, 3.084, -8.541], [-7.766, 4.98, -8.499], [-7.766, 3.091, -8.45], [-3.107, 0.6, -7.646], [-3.107, 2.504, -7.648], [-6.21, 0.602, -7.626], [-0.005, 0.602, -7.625], [-6.198, 2.499, -7.599], [-0.015, 2.499, -7.598], [-6.21, 0.013, -5.822], [-6.209, 3.089, -5.82], [-3.106, 0.014, -5.836], [-3.106, 3.085, -5.846], [-0.001, 0.013, -5.822], [-0.003, 3.089, -5.82], [-7.765, 2.501, -4.931], [-7.765, 0.602, -4.931], [-4.659, 2.501, -4.931], [-4.659, 0.602, -4.931], [-1.553, 2.501, -4.931], [-1.553, 0.602, -4.931], [-4.659, 0.014, -3.138], [-4.659, 3.089, -3.138], [-1.553, 0.014, -3.138], [-1.553, 3.089, -3.138], [-7.765, 0.014, -3.138], [-7.765, 3.089, -3.138], [-6.212, 2.501, -2.242], [-6.212, 0.602, -2.242], [-3.106, 2.501, -2.242], [-3.106, 0.602, -2.242], [0.0, 2.501, -2.242], [0.0, 0.602, -2.242], [-3.106, 0.014, -0.448], [-3.106, 3.089, -0.448], [0.0, 0.014, -0.448], [0.0, 3.089, -0.448], [-6.212, 0.014, -0.448], [-6.212, 3.089, -0.448], [-4.659, 2.501, 0.448], [-4.659, 0.602, 0.448], [-1.553, 2.501, 0.448], [-1.553, 0.602, 0.448], [-7.765, 2.501, 0.448], [-7.765, 0.602, 0.448], [-1.553, 0.014, 2.242], [-1.553, 3.089, 2.242], [-7.765, 0.014, 2.242], [-7.765, 3.089, 2.242], [-4.659, 0.014, 2.242], [-4.659, 3.089, 2.242], [-3.106, 2.501, 3.138], [-3.106, 0.602, 3.138], [0.0, 2.501, 3.138], [0.0, 0.602, 3.138], [-6.212, 2.501, 3.138], [-6.212, 0.602, 3.138], [0.0, 0.014, 4.931], [0.0, 3.089, 4.931], [-6.212, 0.014, 4.931], [-6.212, 3.089, 4.931], [-3.106, 0.014, 4.931], [-3.106, 3.089, 4.931], [-1.554, 2.5, 5.822], [-1.557, 0.604, 5.819], [-7.763, 2.5, 5.822], [-7.762, 0.604, 5.82], [-4.658, 2.502, 5.836], [-4.659, 0.6, 5.846], [-1.566, 4.988, 7.598], [-7.749, 4.988, 7.599], [-7.76, 3.09, 7.625], [-1.555, 3.09, 7.625], [-4.658, 4.993, 7.648], [-4.658, 3.088, 7.646], [0.001, 0.608, 8.449], [-9.316, 2.496, 8.498], [-3.09, 0.6, 8.54], [-6.226, 0.6, 8.541], [-3.098, 2.497, 8.525], [-6.216, 2.497, 8.525], [0.001, 4.991, 10.196], [-9.316, 3.102, 10.323], [-3.054, 5.002, 10.356], [-6.259, 5.002, 10.359], [-3.092, 3.101, 10.355], [-6.222, 3.101, 10.356], [-4.657, 0.629, 11.128], [-4.657, 2.48, 11.18], [-7.845, 0.601, 11.208], [-1.471, 0.601, 11.21], [-7.765, 2.466, 11.223], [-1.55, 2.466, 11.225], [-9.312, 0.307, 12.766], [-4.644, 0.218, 13.054], [-3.46, 2.786, 13.683], [-5.832, 2.785, 13.684], [-1.166, 2.81, 13.787], [-8.125, 2.811, 13.787], [-7.016, 0.303, 14.749], [-2.277, 0.303, 14.753], [-4.647, 1.528, 15.475], [-4.647, 4.021, 15.496], [-9.305, 1.54, 15.52], [-9.305, 4.046, 15.53], [-2.322, 2.785, 16.418], [-6.97, 2.786, 16.418], [-1.149, 0.307, 17.334], [-5.806, 0.301, 17.311], [-8.142, 0.307, 17.333], [-3.485, 0.301, 17.311], [-9.305, 2.79, 18.223], [-4.646, 2.789, 18.21], [-6.978, 4.035, 19.095], [-2.316, 4.035, 19.095], [-6.975, 1.548, 19.094], [-2.319, 1.548, 19.094], [-9.306, 0.301, 19.981], [-4.646, 0.304, 19.969], [-8.144, 2.789, 20.878], [-3.484, 2.796, 20.857], [-5.808, 2.796, 20.856], [-1.148, 2.789, 20.878], [-6.982, 0.303, 21.775], [-2.312, 0.303, 21.775]]}, "structure_relaxed_in_r2scan": {"lattice_angstrom": [[0.0, 4.974, 0.0], [-9.318, 0.0, 0.0], [3.112, -0.003, 38.242]], "species": ["Cu", "Cu", "Cu", "Cu", "Mg", "Mg", "Cu", "Cu", "Cu", "Cu", "Mg", "Mg", "Al", "Al", "N", "N", "Al", "N", "N", "N", "Al", "Al", "N", "Al", "Al", "Al", "N", "N", "Al", "N", "N", "Al", "N", "N", "Al", "Al", "Al", "N", "Al", "N", "Al", "N", "Al", "N", "Al", "N", "Al", "N", "Al", "N", "Al", "N", "Al", "N", "Al", "N", "Al", "N", "Al", "N", "Al", "N", "Al", "N", "Al", "N", "Al", "N", "Al", "N", "Al", "N", "Al", "N", "Al", "N", "Al", "N", "Al", "N", "Al", "N", "Al", "N", "Al", "N", "Al", "N", "Al", "N", "Al", "N", "Al", "N", "Al", "N", "Al", "Al", "N", "N", "Al", "N", "N", "Al", "N", "N", "Al", "Al", "Al", "N", "Al", "Al", "N", "N", "N", "Al", "N", "N", "Al", "Al", "Mg", "Mg", "Cu", "Cu", "Cu", "Cu", "Mg", "Mg", "Cu", "Cu", "Cu", "Cu", "Mg", "Mg", "Cu", "Cu", "Cu", "Cu", "Mg", "Mg", "Cu", "Cu", "Cu", "Cu", "Mg", "Mg", "Cu", "Cu", "Cu", "Cu", "Mg", "Mg"], "cartesian_positions_angstrom": [[-7.761, 1.583, -15.549], [-7.761, 4.037, -15.546], [-3.101, 1.549, -15.513], [-3.101, 4.016, -15.495], [-0.722, 2.804, -14.73], [-5.482, 2.804, -14.728], [-6.582, 0.336, -13.812], [-8.94, 0.336, -13.811], [-4.291, 0.302, -13.7], [-1.912, 0.302, -13.699], [-3.102, 2.707, -13.048], [-7.763, 2.815, -12.76], [-9.325, 4.951, -11.233], [-6.204, 4.95, -11.232], [-9.237, 3.089, -11.193], [-6.292, 3.089, -11.192], [-3.106, 4.963, -11.174], [-3.105, 3.113, -11.116], [-4.669, 0.612, -10.344], [-1.542, 0.612, -10.344], [-4.709, 2.514, -10.354], [-1.502, 2.514, -10.354], [-7.765, 0.608, -10.332], [-7.765, 2.499, -10.199], [-4.664, 4.98, -8.528], [-1.548, 4.98, -8.528], [-4.673, 3.084, -8.532], [-1.538, 3.084, -8.532], [-7.765, 4.98, -8.513], [-7.765, 3.092, -8.446], [-3.106, 0.599, -7.643], [-3.106, 2.503, -7.648], [-6.21, 0.601, -7.627], [-0.002, 0.602, -7.627], [-6.199, 2.499, -7.6], [-0.013, 2.499, -7.6], [-6.211, 0.013, -5.825], [-6.209, 3.09, -5.817], [-3.106, 0.014, -5.836], [-3.106, 3.086, -5.843], [-0.001, 0.013, -5.825], [-0.003, 3.09, -5.817], [-7.765, 2.501, -4.931], [-7.765, 0.602, -4.931], [-4.659, 2.501, -4.931], [-4.659, 0.602, -4.931], [-1.553, 2.501, -4.931], [-1.553, 0.602, -4.931], [-4.659, 0.014, -3.138], [-4.659, 3.089, -3.138], [-1.553, 0.014, -3.138], [-1.553, 3.089, -3.138], [-7.765, 0.014, -3.138], [-7.765, 3.089, -3.138], [-6.212, 2.501, -2.242], [-6.212, 0.602, -2.242], [-3.106, 2.501, -2.242], [-3.106, 0.602, -2.242], [0.0, 2.501, -2.242], [0.0, 0.602, -2.242], [-3.106, 0.014, -0.448], [-3.106, 3.089, -0.448], [0.0, 0.014, -0.448], [0.0, 3.089, -0.448], [-6.212, 0.014, -0.448], [-6.212, 3.089, -0.448], [-4.659, 2.501, 0.448], [-4.659, 0.602, 0.448], [-1.553, 2.501, 0.448], [-1.553, 0.602, 0.448], [-7.765, 2.501, 0.448], [-7.765, 0.602, 0.448], [-1.553, 0.014, 2.242], [-1.553, 3.089, 2.242], [-7.765, 0.014, 2.242], [-7.765, 3.089, 2.242], [-4.659, 0.014, 2.242], [-4.659, 3.089, 2.242], [-3.106, 2.501, 3.138], [-3.106, 0.602, 3.138], [0.0, 2.501, 3.138], [0.0, 0.602, 3.138], [-6.212, 2.501, 3.138], [-6.212, 0.602, 3.138], [0.0, 0.014, 4.931], [0.0, 3.089, 4.931], [-6.212, 0.014, 4.931], [-6.212, 3.089, 4.931], [-3.106, 0.014, 4.931], [-3.106, 3.089, 4.931], [-1.554, 2.5, 5.825], [-1.556, 0.604, 5.816], [-7.764, 2.5, 5.825], [-7.762, 0.604, 5.816], [-4.659, 2.501, 5.835], [-4.659, 0.6, 5.842], [-1.565, 4.988, 7.598], [-7.751, 4.988, 7.599], [-7.762, 3.09, 7.625], [-1.554, 3.09, 7.625], [-4.658, 4.991, 7.647], [-4.658, 3.087, 7.641], [0.001, 0.607, 8.443], [-9.317, 2.496, 8.511], [-3.09, 0.6, 8.529], [-6.226, 0.6, 8.529], [-3.1, 2.495, 8.525], [-6.216, 2.495, 8.525], [0.001, 4.988, 10.196], [-9.316, 3.098, 10.329], [-3.054, 5.003, 10.351], [-6.261, 5.003, 10.352], [-3.094, 3.102, 10.341], [-6.221, 3.102, 10.34], [-4.657, 0.629, 11.112], [-4.658, 2.479, 11.17], [-7.844, 0.605, 11.189], [-1.471, 0.605, 11.19], [-7.756, 2.466, 11.228], [-1.559, 2.466, 11.23], [-9.313, 0.329, 12.756], [-4.65, 0.221, 13.042], [-3.46, 2.79, 13.69], [-5.84, 2.79, 13.692], [-1.17, 2.823, 13.804], [-8.13, 2.823, 13.804], [-7.03, 0.317, 14.719], [-2.27, 0.317, 14.721], [-4.649, 1.529, 15.486], [-4.649, 4.035, 15.504], [-9.309, 1.55, 15.537], [-9.309, 4.069, 15.54], [-2.328, 2.796, 16.42], [-6.97, 2.796, 16.42], [-1.15, 0.316, 17.351], [-5.815, 0.307, 17.319], [-8.148, 0.316, 17.35], [-3.483, 0.307, 17.319], [-9.308, 2.797, 18.237], [-4.649, 2.795, 18.223], [-6.98, 4.04, 19.115], [-2.318, 4.04, 19.116], [-6.976, 1.554, 19.115], [-2.321, 1.554, 19.116], [-9.307, 0.308, 20.007], [-4.648, 0.31, 19.993], [-8.141, 2.793, 20.912], [-3.489, 2.801, 20.881], [-5.808, 2.801, 20.88], [-1.155, 2.793, 20.912], [-6.986, 0.308, 21.811], [-2.311, 0.307, 21.811]]}}], "notes_on_the_results": {"notes": ["the search could add or remove atoms at the chemical potentials given, as if from a reservoir, and the interface energy includes what that gained; had the two crystals been their only source, with pure elements left over, the same cells would give 1.86 J/m², or less if those elements reacted in turn"]}, "run_times": ["structure search with the learned potential PET-MAD (152 atoms): 782 s on 16 vCPUs (AMD EPYC).", "r²SCAN relaxation in our DFT code (152 atoms): 190 s on 16 vCPUs (AMD EPYC).", "r²SCAN single point in our DFT code (152 atoms): 673 s on 16 vCPUs (AMD EPYC)."]}